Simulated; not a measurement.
{"formula": "Bi5O7(NO3)", "space_group": "P2_1/c", "property": "point defect", "of": {"defect": "interstitial Li"}, "method": {"name": "HSE06 supercell at one k-point, with the atoms held where r²SCAN left them after a search in PBEsol, and corrected for its size", "program": "VASP 6.6.1, with our DFT code for the band gap and the permittivities, and pydefect 0.10.1 for the correction"}, "notes": ["Charges from +1 to −3 were calculated, in a supercell of 128 atoms whose images lie 8.7 Å apart. There, at one mean-value k-point, away from Γ, VASP relaxed eleven defect structures with PBEsol, and then, with r²SCAN, the best at each charge that the defect held. A relaxation stops, often at its first step in the second functional, once it is predicted to gain under 4 meV more in the first or 8 meV in the second, and that gain is counted. One that runs out of steps may have up to 50 meV left. The size correction (after Kumagai and Oba) uses a static permittivity of 18 to 24 by axis.", "Only its likeliest places were calculated, so a lower one may have been missed. Only the nearest neighbours are listed, so longer bonds may be left out.", "In such a compound of Bi, HSE06's gap may be too wide as well as too narrow, and the levels' depths err with it."], "caution": "Some of these results are doubtful; see the notes after them.", "structure": {"cell": {"a": 8.644, "b": 23.362, "c": 5.559, "beta": 108.34}, "sites": [["Bi", "4e", 0.0013, 0.2014, 0.1984], ["Bi", "4e", 0.3018, 0.5613, 0.4132], ["Bi", "4e", 0.3476, 0.6879, 0.905], ["Bi", "4e", 0.3478, 0.189, 0.8778], ["Bi", "4e", 0.3622, 0.0615, 0.4013], ["N", "4e", 0.0035, 0.0741, 0.6867], ["O", "4e", 0.0692, 0.6105, 0.9789], ["O", "4e", 0.0685, 0.5302, 0.7821], ["O", "4e", 0.145, 0.7453, 0.6602], ["O", "4e", 0.1496, 0.083, 0.8171], ["O", "4e", 0.1596, 0.234, 0.6006], ["O", "4e", 0.2525, 0.641, 0.529], ["O", "4e", 0.3986, 0.1455, 0.5705], ["O", "4e", 0.4579, 0.5291, 0.7729], ["O", "4e", 0.4805, 0.7427, 0.7164], ["O", "4e", 0.4877, 0.5968, 0.2937]], "relaxed_in": "r²SCAN", "starting_structure": "a measured one from the Crystallography Open Database"}, "values": {"host_band_gap_eV": 3.91, "stable_charges": [1], "further_charges_may_be_stable": true, "transition_levels": []}, "ground_state": {"method": "r²SCAN", "program": "our DFT code", "energy_above_hull_meV_per_atom": 0, "magnetic_order": "none"}, "notes_on_the_results": {"notes": ["VASP then ran HSE06 on six of the defect's structures and on the perfect cell, with the atoms held. Those are the states that were stable in r²SCAN or might become so, and the hybrid hasn't tested any other charge. The valence-band top is the perfect cell's highest level, moved by r²SCAN's step from its k-point to the true top, and the gap of 3.9 eV is HSE06's by our DFT code. These values leave out spin–orbit coupling, which narrows the ground state's gap by 0.06 eV.", "The study in r²SCAN has these doubts. At a charge of −3, but for the move of the conduction-band bottom to HSE06's, electrons are bound hardly more deeply than in the perfect crystal, if at all, and may lie on the host. So that charge isn't counted. A charge more negative than 0 would be unusual for this defect, and isn't counted. Whether a charge more negative than +1 is stable isn't known, since that turns on an energy that this method can't give. The hybrid ran only on its structures, so a level beside a charge of −1 and −3 isn't settled here either.", "As the Fermi level rises through the gap, the defect's charge seems to go from +1 to −1, then −3. (+1/−1) isn't settled, and came out 2.32 eV above the valence-band top and 1.59 eV below the conduction-band bottom. It takes more than one electron at once (negative U), and there the charge 0 lies 1.05 eV higher. (−1/−3) isn't settled, and came out 3.24 eV above the valence-band top and 0.67 eV below the conduction-band bottom. It takes more than one electron at once (negative U), and there the charge −2 lies 0.15 eV higher.", "Counting from the valence-band top, the study from r²SCAN's energies, in the same gap, has (+1/−1) at 2.17 eV; (−1/−3) at 3.00 eV. Not all of that study's levels are settled.", "At a charge of +1, it has 4 O at 1.90 to 2.07 Å. At a charge of −1, it has 4 O at 1.80 to 2.00 Å, and one N atom has moved 1.7 Å away from it. At a charge of −3, it has 4 O at 1.81 to 2.03 Å, and one N atom has moved 1.6 Å away from it.", "At a charge of −2, HSE06 leaves a force of 1.2 eV/Å, net of any in the perfect cell, on an atom of a localised state that misses being stable by 0.15 eV, so that state might gain up to some tenths of an eV by relaxing.", "At a charge of −1 or −3 the defect has more electrons than its kind usually holds. The extra electrons may be trapped on the host's atoms beside it, and no run shows whether they would be lower if trapped far away.", "The remaining notes are on the crystal's structure and ground state.", "Without spin–orbit coupling, a wide gap in r²SCAN of an oxide of Bi is typically within about 10% of the measured edge of absorption."], "on_the_method": {"known_error": "This sort of defect wasn't checked systematically, but donors' levels deeper than 0.1 eV were 0.3 eV from measured ones on average, and anion vacancies' 0.5 eV."}}, "run_times": {"this_property": ["Our DFT code, r²SCAN single point, 2 runs (64 atoms): 11 s (12 k-points) and 36 s (40 k-points) on 16 vCPUs (AMD EPYC).", "Our DFT code, HSE06 single point with band energies (64 atoms, 6 k-points, bands at 1 k-point): 5.1 min on 32 vCPUs (AMD EPYC).", "Our DFT code, r²SCAN single point with band energies (64 atoms, 20 k-points, bands at 4 k-points): 26 s on 16 vCPUs (AMD EPYC).", "Our DFT code, r²SCAN DFPT Γ-point phonons, permittivity and Born charges with their ground state (64 atoms, 12 k-points, further k-points of its own for the field's response): 8.8 min on 16 vCPUs (AMD EPYC).", "Our DFT code, r²SCAN DFPT Γ-point phonons with their ground state (64 atoms, 40 k-points): 58 min on 16 vCPUs (AMD EPYC).", "pydefect, finite-size charge corrections, 29 runs: 2 to 10 s each on 4 vCPUs, summing to 1.7 min.", "Its runs, timed or not, include those on the perfect crystal, and the semilocal search for the defect's structures."]}}